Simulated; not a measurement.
{"formula": "MnRhAsO6", "space_group": "P-31c", "property": "magnetocrystalline anisotropy and orbital moments", "method": {"name": "r²SCAN with spin–orbit coupling, by second variation with a local stand-in for r²SCAN's exchange–correlation kernel in the spins' response", "program": "dft", "known_error": "On 20 ferromagnetic metals in our tests, given their measured structures and orders, it had the measured easy direction for 15 and the anisotropy constant within a factor of two for 10, but another order can reverse its sign."}, "notes": ["These values belong to the calculated collinear order, which may well not be the real one, and another order would have others.", "The finest k-mesh has 2,560 points, with 108 empty bands and a smearing of 0.1 eV.", "In the calculated order, spins are opposed in all of the Mn–Rh pairs at 3.59 Å and in none of the Mn–Mn pairs at 4.37 Å. The real crystal's pattern can be another.", "The remaining notes are on the crystal's structure and ground state.", "r²SCAN+U can choose the wrong magnetic order, or give one to a crystal that really has none."], "caution": "The crystal's structure or ground state is in some doubt; see the notes after the results.", "structure": {"cell": {"a": 4.938, "c": 8.734}, "sites": [["Mn", "2b", 0, 0, 0], ["Rh", "2c", "1/3", "2/3", 0.25], ["As", "2d", "2/3", "1/3", 0.25], ["O", "12i", 0.0186, 0.3624, 0.6328]], "relaxed_in": "r²SCAN+U (U = 1.7 eV on Mn)", "starting_structure": "a calculated one from the Alexandria database"}, "values": {"anisotropy_constant_MJ_per_m3": null}, "ground_state": {"method": "r²SCAN+U", "program": "dft", "energy_above_hull_meV_per_atom": 93, "magnetic_order": "ferrimagnetic", "kind_of_order_is_decided_in_this_method": false}, "notes_on_the_results": {"notes": ["None of the figures below is given as a value, since it is an oxide or a halide that comes out as a metal, which is often false and then spoils the anisotropy.", "Spin–orbit coupling is added to the collinear state by second variation. In r²SCAN the spin moments within atomic spheres are Mn 3.63, Rh −0.46, O −0.08 μB. This calculation leaves out the U, so its moments and gap differ from the ground state's. The net spin moment gives μ₀M = 0.38 T. The magnetic atoms are taken to be those of Mn and Rh.", "The spins come out lying in the plane at right angles to c. Along c they cost 0.95 meV per magnetic atom more, so K = −3.31 MJ/m³, to within about 0.22 from the k-points and their smearing.", "Orbital moments within atomic spheres, in second variation, with the spins along c and then along [1 −1 0], and positive where parallel to the atom's spin: Mn −0.012 and −0.007; Rh 0.026 and 0.076; O 0.002 and 0.002 μB.", "The remaining notes are on the crystal's structure and ground state.", "The crystal comes out as a metal with its U, which suits insulators: a U favours moments, and an order of charges or orbitals that would open a gap can be missed.", "The ground state leaves out spin–orbit coupling, which is strong on Rh, and can change or remove the moments, and with them the order and any gap."]}, "run_times": {"this_property": ["r²SCAN single point with force-theorem magnetic anisotropy, 2 runs (18 atoms, 320 k-points, spin-polarised): 43 s and 2.1 min (2,560-point k-mesh for the non-self-consistent bands) on 16 vCPUs (AMD EPYC).", "pymatgen, Ewald sums of magnetic dipoles: 1 s on 4 vCPUs (Intel Xeon).", "Together these used 45 vCPU-minutes."]}}